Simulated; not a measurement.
{"formula": "MoO3", "space_group": "Pna2_1", "property": "point defect", "of": {"defect": "O vacancy", "site": ["O", "4a", 0.2512, 0.7711, 0.5362]}, "method": {"name": "DD-RSH-CAM supercell at one k-point, with the atoms held where r²SCAN left them after a search in PBEsol, and corrected for its size", "program": "VASP 6.6.1, with our DFT code for the band gap and the permittivities, and pydefect 0.10.1 for the correction", "known_error": "Seven anion vacancies' levels were 0.2 eV from measured ones on average."}, "notes": ["VASP then ran DD-RSH-CAM on three of the defect's structures and on the perfect cell, with the atoms held. Those are the states that were stable in r²SCAN or might become so, and the hybrid hasn't tested any other charge. The valence-band top is the perfect cell's highest level, moved by r²SCAN's step from its k-point to the true top, and the gap of 3.9 eV is DD-RSH-CAM's by our DFT code. DD-RSH-CAM's share of exact exchange falls from 100% at short range to 19% at long range, which is the inverse of the crystal's electronic permittivity, and is half way between at 0.4 Å. Where a band edge is made of d levels whose shell isn't full, DD-RSH-CAM's gap can be far too wide: by 1 to 3 eV in the monoxides from MnO to NiO (Liu et al., 2020, J. Phys.: Condens. Matter 32, 015502). In our tests it is 0.7 eV too wide in TiO₂, whose shell is empty, and in LiCoO₂, whose cobalt has no moment, it is 6.5 eV where HSE06 gives 4.2.", "The remaining notes are on the crystal's structure and ground state.", "The gap in r²SCAN is typically 20 to 30% too narrow, by our tests."], "caution": "Some of these results are doubtful; see the notes after them.", "values": {"host_band_gap_eV": 3.9, "stable_charges": [2, 1, 0], "further_charges_may_be_stable": true, "transition_levels": [{"charges": "+2/+1", "above_valence_band_eV": 3.07, "below_conduction_band_eV": 0.83}, {"charges": "+1/0", "above_valence_band_eV": null, "below_conduction_band_eV": null}]}, "structure": {"cell": {"a": 5.587, "b": 5.423, "c": 7.164}, "sites": [["Mo", "4a", 0.0834, 0.006, 0], ["O", "4a", 0.0083, 0.9309, 0.2479], ["O", "4a", 0.1987, 0.2867, 0.4594], ["O", "4a", 0.2512, 0.7711, 0.5362]], "relaxed_in": "r²SCAN", "starting_structure": "a calculated one from the Alexandria database"}, "ground_state": {"method": "r²SCAN", "program": "our DFT code", "energy_above_hull_meV_per_atom": 0, "magnetic_order": "none"}, "notes_on_the_results": {"notes": ["Charges from +2 to 0 were calculated, in a supercell of 64 atoms whose images lie 10.6 Å apart. There, at one mean-value k-point, away from Γ, VASP relaxed seven defect structures with PBEsol, and then, with r²SCAN, the best at each charge that the defect held. A relaxation stops, often at its first step in the second functional, once it is predicted to gain under 4 meV more in the first or 8 meV in the second, and that gain is counted. One that runs out of steps may have up to 50 meV left. The size correction (after Kumagai and Oba) uses a static permittivity of 10 to 125 by axis. Of three sites it is on the one that is lowest at a charge of +2, by 0.02 and 1.02 eV in PBEsol. Its other charges were started only there, and on another site its levels may differ.", "As the Fermi level rises through the gap, the defect's charge goes from +2 to +1, then 0. (+2/+1) lies 3.07 eV above the valence-band top and 0.83 eV below the conduction-band bottom. (+1/0) isn't settled: at a charge of 0, a further electron may well be held like the one before it, but this method can't show by how much. It isn't known whether the defect can turn negative.", "Counting from the valence-band top, the study from r²SCAN's energies, in HSE06's gap of 3.1 eV, has (+2/+1) at 2.39 eV; (+1/0) not settled. That puts (+2/+1) 0.69 eV below HSE06's conduction-band bottom. That study's energy at a charge of +1 isn't plain r²SCAN's, whose self-interaction tends to spread a carrier. The trapped electron's energy is taken from its orbital, as calculated in the same structure without that carrier. Not all of that study's levels are settled.", "At a charge of +2, its nearest Mo (at first 1.73 Å away) moves about 0.65 Å outwards. At a charge of +1, with one unpaired electron and 55% of the atoms' spin on one Mo, its nearest Mo (at first 1.73 Å away) moves about 0.65 Å outwards.", "At a charge of +1, DD-RSH-CAM leaves a force of 3.4 eV/Å, net of any in the perfect cell, on an atom, so that state might gain up to some tenths of an eV by relaxing. With self-interaction taken out, the study in r²SCAN traps an electron 0.69 eV from the conduction-band bottom, at a charge of +1. Methods can differ by half an eV or more on such a carrier, even on one structure."]}, "run_times": {"this_property": ["Our DFT code, r²SCAN DFPT permittivity and Born charges with their ground state (16 atoms, 72 k-points, further k-points of its own for the field's response): 15 s on 16 vCPUs (AMD EPYC).", "Our DFT code, RPA@r²SCAN dielectric matrix at one q-point with its ground state (16 atoms, 2 k-points, 905 empty bands, 150 eV screening cutoff): 15 s on 16 vCPUs (AMD EPYC).", "Our DFT code, DD-RSH-CAM single point (16 atoms, 54 k-points): 57 s on 16 vCPUs (AMD EPYC).", "Our DFT code, DD-RSH-CAM's screened stand-in single point with band energies (16 atoms, 54 k-points, bands at 3 k-points): 1.8 min on 16 vCPUs (AMD EPYC).", "Our DFT code, r²SCAN single point (16 atoms, 48 k-points): 8 s on 4 vCPUs (AMD EPYC).", "Our DFT code, HSE06 single point with band energies (16 atoms, 54 k-points, bands at 3 k-points): 83 s on 16 vCPUs (AMD EPYC).", "Our DFT code, r²SCAN single point with band energies (16 atoms, 96 k-points, bands at 4 k-points): 16 s on 4 vCPUs (AMD EPYC).", "Our DFT code, r²SCAN DFPT Γ-point phonons, permittivity and Born charges with their ground state (16 atoms, 72 k-points, further k-points of its own for the field's response): 51 s on 16 vCPUs (AMD EPYC).", "Our DFT code, r²SCAN DFPT Γ-point phonons with their ground state (16 atoms, 280 k-points): 91 s on 16 vCPUs (AMD EPYC).", "pydefect, finite-size charge corrections, 14 runs: 2 to 4 s each on 4 vCPUs, summing to 37 s.", "Its runs, timed or not, include those on the perfect crystal, and the semilocal search for the defect's structures."]}}